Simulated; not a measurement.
{"material": "amorphous Si₃N₄", "defect": "interstitial Ti", "method": "These results are calculated by density functional theory, in the hybrid HSE06 unless a key names another functional. The film is modelled by 6 periodic cells, with no surface, which were chosen from 32 for a low energy, a wide gap and few dangling bonds. First learned NEP potentials quenched them from the melt at about 20 K/ps and a chosen density, with springs against gas molecules, and the learned PET-MAD-S 1.6 annealed those. r²SCAN then aged each by keeping whichever of over 100 local disturbances lowered it, and r²SCAN+rVV10 relaxed it to zero stress. Plain r²SCAN then relaxed its atoms once more. Each site is a random hollow of a cell. The film only relaxes about the defect, and isn't melted or annealed with it, so an impurity that was there during growth may be bonded otherwise. The search can move the defect by a bond or more, and to another place at each charge. Our plane-wave PAW DFT code relaxed each charge at fixed volume and spin, first in r²SCAN (500 eV) from distorted starts and from the neighbouring charges' structures, and then in HSE06 (450 eV) from the best of those, at Γ. Spin–orbit coupling and zero-point motion are left out. Charged cells have Kumagai and Oba's correction, and vertical levels that of Gake et al., both in our own code, with the film's dielectric constants from perturbation theory in r²SCAN, at Γ in one to three of its cells.", "known_error": "In our tests, mostly on vacancies, H and main-group guests in oxides and nitrides, a site's thermodynamic level in HSE06 moved by 0.05 eV in VASP at the same structures (root mean square), by 0.2 in a cell four times as large, and by 0.2 with 60% more starts, which moved a mean of six sites by 0.1. Most hardly moved, and a few by 1 eV or more. Those starts moved HSE06's vertical levels by 0.4 eV, and formation energies in both HSE06 and r²SCAN by 0.2, apart from two sites in Si₃N₄. Where we compared them, HSE06's gaps of such cells lay from about 1.5 eV under measured ones (SiO₂ and AlN) to about 1 over (Nb₂O₅), so whether a level near an edge is in a real film's gap isn't settled.", "check_against_measurements": "We found no measured level of an identified defect in an amorphous nitride. In HSE06, eleven vertical levels in amorphous oxides were 0.9 eV from measured absorption, photoemission and detrapping energies (root mean square), which misses our bar of 0.6, though an absorption also has the attraction that these leave out. The error in a change was 1.2 eV, against 2.1 for predicting none. HSE06's thermodynamic levels in two silicate glasses failed against redox potentials in melts: under 80% of pairs were in order, and changes were worse than predicting none. A melt compensates each charge and these cells don't, and the errors follow the defect's charge, by about 1 eV for each unit.", "definitions": "A level is the Fermi level at which two relaxed charges are equal in energy, whatever barrier lies between them. A vertical level keeps the atoms of its first charge, and has no attraction between electron and hole. Each method's edges are its own highest filled and lowest empty levels of the same cell with nothing added. They can be tail states, and they and the film's own traps can lie on the miscoordinated atoms that a fast quench leaves. U is the level at which a charge gains an electron less that at which it loses one. It is given only at sites where every carrier is on or beside the defect, and the spin on the Ti changes in both steps with no bond between anions made or broken, so its mean needn't be the difference of the mean levels. A carrier counts as spread if under about half of it lies in a sphere of 15 atoms' volume. So small a cell can't hold a shallow, hydrogen-like state. A state with no unpaired electron is spin-restricted. Each method has its own state of each charge, which is the lowest that it found, except that one with a spread carrier has to be 0.7 eV lower to count, and one with a carrier trapped elsewhere 0.5 eV. Charges that weren't tried can be lower, as the film itself can trap further carriers. A bond is any contact within 0.45 Å of the covalent radii's sum that no third atom bridges at over 80°. Formation energies have the Fermi level at the method's own valence edge, and exchange atoms with ω-Ti. They leave out what the glass itself gained, where undoing the defect shows a gain. If the Ti held all the change, its formal valence would be the charge. An atom's spin or share is that in its Voronoi cell.", "charges_tried": ["+3", "+2", "+1", "0"], "charges_left_out_as_too_large_for_the_cell": ["+4"], "site": "6 of 6", "place_angstrom": [5.25, 7.73, 7.31], "the_host_cells_atoms_by_number_of_bonds_in_r2scan": {"N": {"2": 1, "3": 60, "4": 3}, "Si": {"4": 46, "5": 2}}, "structure_before_relaxing_made_from_the_r2scan_host": {"lattice_angstrom": [[10.866, -0.088, 0.295], [-0.088, 10.494, 0.04], [0.295, 0.04, 10.724]], "positions_angstrom": {"N1": [0.56, 8.47, 8.02], "N2": [6.77, 1.31, 4.65], "N3": [5.46, 4.02, 6.15], "N4": [11.08, 0.32, 6.67], "N5": [6.6, 5.44, 7.87], "N6": [0.58, 2.93, 6.94], "N7": [1.44, 10.17, 0.39], "N8": [7.88, 6.0, 10.3], "N9": [8.5, 2.17, 2.71], "N10": [9.16, 0.1, 4.57], "N11": [7.4, 5.54, 5.11], "N12": [8.8, 4.0, 6.97], "N13": [10.14, 1.67, 0.5], "N14": [2.56, 9.46, 6.2], "N15": [0.53, 8.18, 5.36], "N16": [10.78, 8.97, 2.85], "N17": [2.85, 3.93, 5.92], "N18": [7.27, 5.29, 2.46], "N19": [3.77, 9.6, 8.88], "N20": [6.74, 8.08, 8.52], "N21": [9.9, 2.83, 4.82], "N22": [2.49, 5.02, 10.79], "N23": [3.82, 8.86, 0.98], "N24": [2.73, 0.16, 2.77], "N25": [8.17, 10.1, 2.03], "N26": [4.64, 6.51, 2.17], "N27": [5.17, 9.72, 3.69], "N28": [9.37, 2.07, 8.68], "N29": [5.74, 4.02, 1.01], "N30": [5.74, 1.39, 2.04], "N31": [5.2, 10.49, 7.02], "N32": [3.22, 2.82, 1.86], "N33": [2.08, 2.42, 10.16], "N34": [2.97, 1.57, 7.5], "N35": [4.16, 4.04, 8.75], "N36": [0.48, 3.46, 2.01], "N37": [10.99, 0.88, 2.86], "N38": [0.36, 0.39, 8.91], "N39": [8.87, 3.8, 0.54], "N40": [10.94, 6.4, 10.22], "N41": [3.0, 8.14, 3.52], "N42": [2.31, 6.0, 8.01], "N43": [2.71, 6.46, 5.18], "N44": [4.73, 4.79, 3.91], "N45": [5.19, 7.09, 4.96], "N46": [8.89, 6.88, 6.83], "N47": [2.33, 7.55, 10.11], "N48": [9.02, 7.32, 1.6], "N49": [9.65, 6.61, 4.09], "N50": [7.03, 9.1, 5.88], "N51": [7.68, 1.71, 10.8], "N52": [6.64, 2.66, 8.36], "N53": [9.05, 9.47, 7.54], "N54": [0.88, 6.53, 1.98], "N55": [0.31, 5.39, 5.89], "N56": [9.08, 8.6, 9.98], "N57": [6.46, 8.27, 0.68], "N58": [6.57, 10.36, 9.38], "N59": [4.82, 1.87, 10.21], "N60": [4.96, 6.52, 9.99], "N61": [7.26, 7.85, 3.43], "N62": [4.25, 1.96, 4.33], "N63": [1.7, 2.18, 4.42], "N64": [8.2, 1.24, 6.52], "Si65": [0.89, 9.34, 6.56], "Si66": [2.95, 9.13, 10.43], "Si67": [10.32, 6.74, 5.67], "Si68": [1.88, 3.47, 0.88], "Si69": [6.73, 0.32, 6.06], "Si70": [2.07, 5.41, 6.33], "Si71": [3.76, 9.37, 2.68], "Si72": [5.75, 5.49, 5.22], "Si73": [10.85, 1.45, 8.01], "Si74": [4.27, 3.53, 5.05], "Si75": [6.41, 1.53, 9.67], "Si76": [9.79, 2.87, 1.7], "Si77": [5.62, 3.99, 7.84], "Si78": [1.17, 6.35, 0.41], "Si79": [3.48, 2.45, 9.13], "Si80": [1.11, 10.22, 2.11], "Si81": [9.62, 10.22, 3.07], "Si82": [3.46, 5.54, 9.41], "Si83": [9.39, 6.96, 10.65], "Si84": [1.24, 7.14, 8.8], "Si85": [5.44, 9.52, 8.44], "Si86": [6.53, 6.42, 9.26], "Si87": [8.01, 6.3, 3.68], "Si88": [8.48, 1.75, 4.43], "Si89": [5.54, 5.07, 2.37], "Si90": [2.92, 1.78, 3.28], "Si91": [7.44, 4.7, 0.83], "Si92": [7.69, 8.43, 1.91], "Si93": [6.12, 8.46, 4.52], "Si94": [4.84, 7.47, 0.77], "Si95": [11.19, 2.34, 3.77], "Si96": [7.95, 5.44, 6.74], "Si97": [9.18, 2.37, 10.31], "Si98": [10.43, 7.3, 2.68], "Si99": [4.79, 2.54, 1.08], "Si100": [10.35, 3.78, 6.24], "Si101": [3.87, 6.66, 3.83], "Si102": [8.17, 2.56, 7.61], "Si103": [7.41, 8.99, 9.97], "Si104": [7.93, 8.29, 7.11], "Si105": [7.45, 1.14, 1.7], "Si106": [10.16, 9.35, 8.9], "Si107": [2.25, 8.09, 5.03], "Si108": [3.48, 10.44, 7.3], "Si109": [5.49, 0.96, 3.66], "Si110": [2.04, 2.47, 6.17], "Si111": [0.99, 1.05, 10.33], "Si112": [9.46, 0.06, 6.2], "Ti113": [5.25, 7.73, 7.31]}}, "gap_in_hse06_ev": 3.91, "gap_in_r2scan_ev": 3.02, "levels": [{"charges": "+3/+2", "above_valence_edge_in_hse06_ev": 1.6, "below_conduction_edge_in_hse06_ev": 2.31, "above_valence_edge_in_r2scan_ev": 0.89}, {"charges": "+2/+1", "above_valence_edge_in_hse06_ev": 1.48, "below_conduction_edge_in_hse06_ev": 2.43, "above_valence_edge_in_r2scan_ev": 0.87}, {"charges": "+1/0", "above_valence_edge_in_hse06_ev": 2.58, "below_conduction_edge_in_hse06_ev": 1.33, "above_valence_edge_in_r2scan_ev": 2.07}, {"charges": "+3/+1", "above_valence_edge_in_hse06_ev": 1.54, "below_conduction_edge_in_hse06_ev": 2.37, "above_valence_edge_in_r2scan_ev": 0.88}], "vertical_levels": [{"from_charge": "+3", "to_charge": "+2", "above_valence_edge_in_hse06_ev": 2.51, "below_conduction_edge_in_hse06_ev": 1.4}, {"from_charge": "+2", "to_charge": "+3", "above_valence_edge_in_hse06_ev": 0.2, "below_conduction_edge_in_hse06_ev": 3.71}, {"from_charge": "+2", "to_charge": "+1", "above_valence_edge_in_hse06_ev": 3.04, "below_conduction_edge_in_hse06_ev": 0.87}, {"from_charge": "+1", "to_charge": "+2", "above_valence_edge_in_hse06_ev": 0.18, "below_conduction_edge_in_hse06_ev": 3.73}, {"from_charge": "+1", "to_charge": "0", "above_valence_edge_in_hse06_ev": 3.23, "below_conduction_edge_in_hse06_ev": 0.68}, {"from_charge": "0", "to_charge": "+1", "above_valence_edge_in_hse06_ev": 1.91, "below_conduction_edge_in_hse06_ev": 2.0}], "u_by_charge_in_hse06_ev": {"+2": -0.12, "+1": 1.1}, "states_in_hse06": [{"charge": "+3", "unpaired_electrons": 1, "carriers": "on or beside the defect", "lowest_of_the_charges_tried_at_fermi_levels": "below 1.54 eV", "formation_energy_in_r2scan_ev": -3.11, "correction_included_in_hse06_ev": 2.43, "bonds_of_the_added_Ti": "N at 1.97, N at 2.02, N at 2.16, N at 2.29, N at 2.39 Å", "atoms_with_most_spin": [{"atom": "Ti113", "spin": 0.91}], "unpaired_electrons_tried_in_either_method": [1, 3], "starts": {"HSE06": 1, "r²SCAN": 23}, "largest_force_ev_per_angstrom": 0.043, "relaxed_positions_of_atoms_that_moved_over_0.15_angstrom": {"N1": [0.57, 8.45, 7.82], "N8": [8.18, 6.13, 10.12], "N14": [2.68, 9.57, 6.33], "N15": [0.58, 8.04, 5.04], "N16": [10.62, 8.99, 2.66], "N19": [3.88, 9.69, 8.95], "N22": [2.71, 5.05, 11.16], "N24": [2.65, 0.0, 2.87], "N26": [4.79, 6.51, 2.16], "N29": [5.05, 4.04, 0.91], "N32": [3.05, 2.56, 1.95], "N35": [4.25, 4.06, 8.95], "N39": [9.1, 3.92, 0.58], "N40": [11.21, 6.45, 10.18], "N41": [3.14, 8.06, 3.6], "N42": [2.33, 6.51, 7.25], "N43": [2.51, 6.1, 4.56], "N47": [2.49, 7.64, 10.03], "N48": [9.02, 7.04, 1.42], "N51": [7.67, 1.92, 10.84], "N54": [1.01, 6.84, 2.07], "N55": [0.2, 5.32, 5.73], "N56": [9.26, 8.73, 9.96], "N58": [6.68, 10.44, 9.45], "N60": [5.26, 6.44, 10.21], "N63": [1.65, 2.07, 4.52], "Si65": [1.0, 9.26, 6.32], "Si68": [1.84, 3.43, 1.03], "Si70": [1.92, 5.37, 6.01], "Si78": [1.43, 6.46, 0.38], "Si82": [4.34, 4.97, 10.45], "Si83": [9.64, 7.11, 10.39], "Si84": [1.48, 7.23, 8.62], "Si85": [5.53, 9.62, 8.5], "Si86": [6.7, 6.46, 9.25], "Si89": [5.56, 4.97, 2.25], "Si90": [2.83, 1.62, 3.4], "Si91": [8.18, 5.28, 0.91], "Si94": [5.0, 7.54, 0.81], "Si98": [10.29, 7.33, 2.59], "Si99": [4.58, 2.37, 1.13], "Si101": [4.01, 6.5, 3.7], "Si103": [7.56, 9.06, 9.94], "Si106": [10.28, 9.42, 8.75], "Si107": [1.63, 7.33, 3.7], "Si108": [3.53, 10.56, 7.42], "Ti113": [3.28, 7.73, 5.96]}}, {"charge": "+2", "unpaired_electrons": 2, "carriers": "on or beside the defect", "formation_energy_in_r2scan_ev": -2.22, "correction_included_in_hse06_ev": 1.14, "bonds_of_the_added_Ti": "N at 2.04, N at 2.06, N at 2.18, Si at 3.07 Å", "atoms_with_most_spin": [{"atom": "Ti113", "spin": 1.55}, {"atom": "Si85", "spin": 0.13, "from_the_added_atom_angstrom": 3.1, "bonds": "N at 1.73, N at 1.74, N at 1.75, N at 1.99, Ti at 3.07 Å"}], "unpaired_electrons_tried_in_either_method": [0, 2], "starts": {"HSE06": 1, "r²SCAN": 25}, "largest_force_ev_per_angstrom": 0.036, "relaxed_positions_of_atoms_that_moved_over_0.15_angstrom": {"N1": [0.57, 8.42, 7.82], "N8": [8.18, 6.12, 10.14], "N14": [2.7, 9.55, 6.34], "N15": [0.58, 8.03, 5.03], "N16": [10.62, 9.0, 2.67], "N22": [2.71, 5.06, 11.16], "N24": [2.65, 0.03, 2.86], "N26": [4.8, 6.53, 2.19], "N29": [5.06, 4.05, 0.92], "N32": [3.06, 2.58, 1.95], "N34": [3.01, 1.71, 7.58], "N35": [4.26, 4.07, 8.96], "N39": [9.07, 3.88, 0.58], "N40": [11.19, 6.44, 10.2], "N42": [2.34, 6.46, 7.34], "N43": [2.46, 6.02, 4.44], "N44": [4.85, 4.71, 3.88], "N45": [5.08, 7.06, 5.07], "N47": [2.47, 7.65, 10.04], "N48": [9.01, 7.06, 1.44], "N54": [0.98, 6.83, 2.06], "N55": [0.21, 5.33, 5.75], "N56": [9.26, 8.74, 9.96], "N60": [5.27, 6.45, 10.21], "Si65": [1.06, 9.21, 6.31], "Si68": [1.84, 3.44, 1.03], "Si70": [1.96, 5.45, 5.98], "Si78": [1.41, 6.46, 0.4], "Si82": [4.34, 4.98, 10.46], "Si83": [9.63, 7.12, 10.42], "Si84": [1.45, 7.2, 8.65], "Si86": [6.72, 6.45, 9.26], "Si90": [2.84, 1.64, 3.4], "Si91": [8.17, 5.26, 0.92], "Si94": [5.0, 7.55, 0.82], "Si98": [10.29, 7.34, 2.6], "Si99": [4.58, 2.38, 1.13], "Si101": [3.94, 6.58, 3.73], "Si103": [7.54, 9.06, 9.92], "Si106": [10.29, 9.4, 8.73], "Si107": [1.63, 7.33, 3.71], "Si108": [3.51, 10.59, 7.4], "Ti113": [3.71, 7.78, 6.61]}}, {"charge": "+1", "unpaired_electrons": 1, "carriers": "on or beside the defect", "lowest_of_the_charges_tried_at_fermi_levels": "above 1.54 eV and below 2.58 eV", "formation_energy_in_r2scan_ev": -1.35, "correction_included_in_hse06_ev": 0.39, "bonds_of_the_added_Ti": "N at 2.05, N at 2.05, N at 2.20, Si at 2.63 Å", "atoms_with_most_spin": [{"atom": "Ti113", "spin": 0.99}], "other_minima": [{"uncorrected_energy_over_this_in_hse06_ev": 0.63, "unpaired_electrons": 3, "carriers": "some trapped elsewhere in the film"}], "unpaired_electrons_tried_in_either_method": [1, 3], "starts": {"HSE06": 2, "r²SCAN": 23}, "largest_force_ev_per_angstrom": 0.012, "relaxed_positions_of_atoms_that_moved_over_0.15_angstrom": {"N1": [0.57, 8.43, 7.81], "N8": [8.25, 6.06, 10.18], "N14": [2.7, 9.57, 6.35], "N15": [0.6, 8.04, 5.02], "N16": [10.63, 9.02, 2.71], "N19": [3.67, 9.96, 8.97], "N20": [7.16, 7.91, 8.58], "N22": [2.74, 5.08, 11.15], "N26": [4.82, 6.57, 2.19], "N29": [5.09, 4.07, 0.93], "N31": [5.16, 10.73, 7.04], "N32": [3.07, 2.61, 1.94], "N34": [2.95, 1.81, 7.55], "N35": [4.28, 4.07, 8.97], "N38": [0.5, 0.42, 8.84], "N39": [9.04, 3.8, 0.59], "N40": [11.22, 6.47, 10.21], "N42": [2.38, 6.54, 7.32], "N43": [2.47, 6.05, 4.41], "N45": [5.08, 7.1, 5.1], "N47": [2.5, 7.69, 10.03], "N48": [9.03, 7.08, 1.46], "N49": [9.61, 6.54, 3.96], "N54": [1.0, 6.87, 2.04], "N55": [0.24, 5.35, 5.74], "N56": [9.3, 8.77, 10.01], "N57": [6.59, 8.3, 0.61], "N60": [5.32, 6.44, 10.21], "Si65": [1.06, 9.22, 6.31], "Si66": [3.03, 9.29, 10.42], "Si70": [1.99, 5.51, 5.96], "Si78": [1.45, 6.5, 0.39], "Si82": [4.37, 4.99, 10.46], "Si83": [9.65, 7.13, 10.44], "Si84": [1.47, 7.24, 8.64], "Si85": [5.25, 9.42, 8.3], "Si86": [6.81, 6.4, 9.28], "Si90": [2.85, 1.68, 3.39], "Si91": [8.19, 5.21, 0.94], "Si94": [5.01, 7.58, 0.8], "Si98": [10.3, 7.36, 2.6], "Si99": [4.61, 2.4, 1.12], "Si103": [7.54, 9.01, 9.85], "Si106": [10.3, 9.41, 8.76], "Si107": [1.65, 7.37, 3.7], "Si108": [3.44, 10.7, 7.4], "Ti113": [3.81, 7.89, 6.72]}}, {"charge": "0", "unpaired_electrons": 2, "carriers": "on or beside the defect", "lowest_of_the_charges_tried_at_fermi_levels": "above 2.58 eV", "formation_energy_in_r2scan_ev": 0.72, "bonds_of_the_added_Ti": "N at 2.16, N at 2.18, N at 2.29, Si at 2.63 Å", "atoms_with_most_spin": [{"atom": "Ti113", "spin": 1.75}], "unpaired_electrons_tried_in_either_method": [0, 2, 4], "starts": {"HSE06": 1, "r²SCAN": 24}, "largest_force_ev_per_angstrom": 0.04, "relaxed_positions_of_atoms_that_moved_over_0.15_angstrom": {"N1": [0.59, 8.44, 7.82], "N8": [8.25, 6.05, 10.19], "N14": [2.69, 9.65, 6.32], "N15": [0.6, 8.05, 5.03], "N16": [10.63, 9.02, 2.72], "N19": [3.63, 10.08, 9.01], "N20": [7.22, 7.89, 8.6], "N22": [2.74, 5.08, 11.15], "N26": [4.81, 6.57, 2.18], "N29": [5.09, 4.07, 0.93], "N31": [5.16, 10.78, 7.07], "N32": [3.08, 2.62, 1.94], "N34": [2.95, 1.84, 7.55], "N35": [4.28, 4.07, 8.97], "N38": [0.5, 0.43, 8.84], "N39": [9.05, 3.82, 0.61], "N40": [11.22, 6.47, 10.22], "N42": [2.31, 6.42, 7.37], "N43": [2.47, 6.06, 4.42], "N44": [4.88, 4.72, 3.87], "N47": [2.5, 7.7, 10.01], "N48": [9.03, 7.08, 1.46], "N49": [9.61, 6.55, 3.95], "N54": [1.0, 6.87, 2.04], "N55": [0.23, 5.34, 5.7], "N56": [9.31, 8.78, 10.02], "N57": [6.59, 8.3, 0.61], "N60": [5.33, 6.43, 10.21], "Si65": [1.08, 9.24, 6.32], "Si66": [3.02, 9.31, 10.4], "Si70": [1.98, 5.5, 5.97], "Si78": [1.45, 6.51, 0.38], "Si82": [4.38, 4.99, 10.45], "Si83": [9.65, 7.14, 10.44], "Si84": [1.47, 7.21, 8.62], "Si85": [5.21, 9.45, 8.36], "Si86": [6.82, 6.4, 9.28], "Si90": [2.85, 1.68, 3.39], "Si91": [8.2, 5.23, 0.95], "Si94": [5.01, 7.58, 0.78], "Si98": [10.31, 7.36, 2.6], "Si99": [4.62, 2.41, 1.12], "Si103": [7.54, 9.02, 9.85], "Si106": [10.31, 9.41, 8.76], "Si107": [1.66, 7.37, 3.71], "Si108": [3.43, 10.73, 7.39], "Ti113": [3.83, 7.87, 6.77]}}]}